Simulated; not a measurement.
{"formula": "CaAu6Al4", "space_group": "P-6m2", "property": "relaxed structure and formation energy", "method": {"name": "r²SCAN", "program": "our DFT code", "known_error": "On alloys and other crystals with few anions or none in our tests, it missed measured formation enthalpies by 0.05 eV per atom and volumes by 1.5% on average. Its competing phases and elements may have used any of our builds. Put on one zero, their energies agreed within 0.13 meV per atom in nine of ten, but about one magnetic run in fifty ended in another state."}, "notes": ["A learned potential took the relaxation's first steps, and DFT finished it. No distortion of lower symmetry was looked for, except any that an order of spins or orbitals brings, so the crystal may be unstable against one.", "The values with spin–orbit coupling rest on a further run, with no atom moved. All the others leave it out. In our tests on six compounds, our DFT code and VASP differed by 0.01 eV per atom on average in the coupling's effect on the formation energy.", "The hull is built from a list of measured and predicted phases of these elements, in the same method. Most of those were relaxed by a learned potential and then loosely by DFT, which in a few left the potential's cell as it was.", "In our tests the cohesive energies of 22 transition metals missed by 0.4 eV per atom on average, and a compound carries its elements' errors in proportion.", "The states at the Fermi level are averaged over about 0.1 eV.", "A label such as Au1 counts that element's sites, in the structure's order.", "The formation energy is relative to fcc Ca, fcc Au and fcc Al.", "Our list of phases has no other structure of this formula, so none was compared."], "structure": {"cell": {"a": 7.389, "c": 4.222}, "sites": [["Ca", "1a", 0, 0, 0], ["Au", "3j", 0.5338, 0.4662, 0], ["Au", "3k", 0.1945, 0.8055, 0.5], ["Al", "1c", "1/3", "2/3", 0], ["Al", "3k", 0.8004, 0.1996, 0.5]], "relaxed_in": "r²SCAN", "before_relaxation": {"source": "a calculated one from the Alexandria database", "space_group": "P-6m2", "cell": {"a": 7.477, "c": 4.243}, "sites": [["Ca", "1a", 0, 0, 0], ["Au", "3j", 0.5342, 0.4658, 0], ["Au", "3k", 0.1938, 0.8062, 0.5], ["Al", "1c", "1/3", "2/3", 0], ["Al", "3k", 0.8001, 0.1999, 0.5]]}}, "values": {"formation_energy_eV_per_atom": -0.503, "energy_above_hull_meV_per_atom": 47, "cohesive_energy_eV_per_atom": 3.87, "band_gap_eV": 0.0, "states_at_fermi_level_per_eV_per_atom": 0.31, "unenhanced_sommerfeld_coefficient_mJ_per_K2_per_mol_of_atoms": 0.72, "density_g_per_cm3": 11.06, "volume_Å3_per_atom": 18.15, "magnetic_order": "none", "formation_energy_with_spin_orbit_eV_per_atom": -0.521, "band_gap_with_spin_orbit_eV": 0.0, "states_at_fermi_level_with_spin_orbit_per_eV_per_atom": 0.3, "dimensions_of_bonding": 3, "is_polar": false, "nearest_neighbours_Å": {"Au–Al": 2.52, "Ca–Au": 3.26}, "neighbours": {"Ca": "12 Au (6 at 3.26 and 6 at 3.72 Å) and 6 Al at 3.31 Å", "Au1": "5 Al (1 at 2.56 and 4 at 2.71 Å), 6 Au (2 at 2.95 and 4 at 3.10 Å) and 2 Ca at 3.72 Å", "Au2": "4 Al (2 at 2.52 and 2 at 2.76 Å), 6 Au (2 at 3.08 and 4 at 3.10 Å) and 2 Ca at 3.26 Å [distorted cuboctahedron]", "Al1": "9 Au (3 at 2.56 and 6 at 2.76 Å) [tricapped trigonal prism]", "Al2": "6 Au (2 at 2.52 and 4 at 2.71 Å), 2 Al at 2.97 Å and 2 Ca at 3.31 Å"}, "lowest_mixture_of_other_formulas": [{"formula": "Ca2Au9Al3", "space_group": "C2/c", "share_of_atoms": 0.636, "formation_energy_eV_per_atom": -0.598, "structure_is_from": "Alexandria"}, {"formula": "AuAl2", "space_group": "Fm-3m", "share_of_atoms": 0.314, "formation_energy_eV_per_atom": -0.483, "structure_is_from": "the Materials Project"}, {"formula": "Au7Al4", "space_group": "P2_1/m", "share_of_atoms": 0.05, "formation_energy_eV_per_atom": -0.349, "structure_is_from": "our own calculations"}], "energy_above_that_mixture_meV_per_atom": 47}, "notes_on_the_results": {"notes": ["The relaxed crystal is itself among the listed phases, one from Alexandria.", "No lower state came from starting with parallel spins."]}, "run_times": {"relaxation_and_ground_state": ["The learned potential PET-MAD, first guess at the structure, which DFT may not use (11 atoms): 22 s on 4 vCPUs (Intel Xeon).", "Our DFT code, r²SCAN single point, 5 runs (11 atoms): from 11 s (225 k-points, light settings) to 24 s (588 k-points) on 4 vCPUs (AMD EPYC), summing to 86 s.", "Our DFT code, r²SCAN relaxation (11 atoms, 225 k-points, 5 steps): 11 s on 16 vCPUs (AMD EPYC).", "Our DFT code, r²SCAN single point with band energies (11 atoms, 270 k-points, bands at 120 k-points): 15 s on 16 vCPUs (AMD EPYC).", "Our DFT code, r²SCAN single point with density of states (11 atoms, 112 k-points, 896-point k-mesh for the density of states): 20 s on 4 vCPUs (AMD EPYC).", "Our DFT code, r²SCAN+SOC single point with density of states (11 atoms, 112 k-points, 896-point k-mesh for the density of states): 23 s on 16 vCPUs (AMD EPYC).", "Together these used 22 vCPU-minutes."]}}